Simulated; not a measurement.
{"property": "capture of carriers at a defect's level", "host": "wurtzite GaN", "formula": "GaN", "space_group": "P6_3mc", "defect": "Ge on a site of Ga next to an interstitial H", "symbol": "Ge_Ga–H_i", "level": "(+1/0)", "method": "Every value is calculated by DFT, and not measured, in our plane-wave PAW DFT code. Each is under its method's name: the screened hybrid HSE06; DD-r²SCAN, which is r²SCAN with a share of 1/ε∞ = 0.184 of unscreened exact exchange; the middle-range hybrid HISS; or plain r²SCAN, whose gap is too narrow. The cell has 156 sites, on r²SCAN's lattice, with one mean-value k-point and smooth cutoffs centred on 480 eV (HSE06 and HISS) and 510 eV (DD-r²SCAN and r²SCAN). Each charge's start came from a search of many sites, shapes and spins in r²SCAN and HSE06, on an earlier build. HSE06 relaxed those starts. To find two states that a downhill path joins, one charge's structure is then given the other charge and relaxed. Each method relaxed both states at those spins, and followed each along the line through the minima, with closed shells kept unpolarised. Lower electronic states were searched for at both minima's structures, and not at the other points. The points take a looser SCF tolerance than the default, which moved a test's energy by under 0.2 meV. Where the carrier leaves its orbital on the defect, the difference of the two curves is extended as a straight line. Levels have Kumagai and Oba's correction (Phys. Rev. B 89, 195205), and count from that method's own band edges. The ions beyond the cell are added, as a second vibration that a point charge displaces, to the relaxation energies, Huang–Rhys factors, light, barriers and cross-sections. Cross-sections follow Alkauskas, Yan and Van de Walle (Phys. Rev. B 90, 075202), on each method's anharmonic curves. All take HSE06's electron–phonon coupling with the bands within 26 meV of the edge, uncorrected for the cell's charge, and a point charge's Sommerfeld factor at HSE06's harmonic mean mass. That analysis is by our own code. There is no spin–orbit coupling, dispersion term, vibrational entropy or narrowing of the gap by vibrations.", "lab_check": {"result": "This kind missed most of the marks that were set before it was compared with measurements. Only its levels passed. The figures are HSE06's, mostly for Si, Ge and GaN, and no gate oxide or silicon nitride was checked.", "levels": "Passed in HSE06 and DD-r²SCAN, and missed in the other two. 55 of 57 were found, and missed by 0.13 eV on average (10% of the gap), and by up to 0.67. DD-r²SCAN's missed by 0.13, HISS's by 0.18 and r²SCAN's by 0.28. Differences within a host missed by 0.14 eV, which is 90% of their mean size, though those over 0.2 eV had the right sign in 93% of pairs. The only three in oxides (Ga₂O₃ and ZnO) were all about 0.4 eV too shallow (34 to 71% of their depth). HSE06's gaps of GaN and AlN are 8% too narrow, and the other hybrids' 5 to 16% too wide. Oxides' gaps may be further off.", "relaxation_energies": "Missed. 20 were too large by 0.17 eV on average (53% of the measured mean), as an offset and not a factor, and the other hybrids' were larger still. In GaN about 0.07 eV of that comes from how the measured ones are defined. Changes within a host were good to 28%, and those over 0.1 eV had the right sign in 96% of pairs. Ten phonon energies were 37% too low, largely as they leave out the ions beyond the cell.", "light": "Missed. All 16 energies were too low, by 0.45 eV on average (17%; DD-r²SCAN's missed by 12% and HISS's by 11%) and by up to 1.3 in ZnO, though changes over 0.2 eV within a host all had the right sign. Ten widths in GaN were within 11% on average, but their order was unreliable.", "cross_sections": "Missed badly. 30 of 44 got a value. The 16 that release under three times their relaxation energy were off by a median factor of 10, and by up to 10⁵. The other 14 were off by a median factor of about 6,000, and by up to 10¹⁰ or more, nearly all too low, as were all 7 at attractive centres.", "barriers": "Missed. The cross-sections' own had a value for only 11, which missed by 0.02 eV on average, or as much as their size. Of the 16 classical barriers on the curves, 8 were under 0.1 eV, and the rest were 0.12 to 2.3 eV. So a high barrier or a small cross-section here doesn't show that the real capture is slow."}, "known_error": "A random sample, of 69 levels of 25 defects, was repeated in HSE06 in a cell about twice as large, at one k-point. In gaps over 2 eV the levels moved by 0.3% of the gap on average, the relaxation energies by 1.5% of their mean and the barriers by 5% of theirs. In narrower gaps those were 1.3%, 7% and 27%, the last mostly in a few cases. Cross-sections typically moved under twofold, but at worst by over 10⁵ (in Ge). By the later, fuller set of those repeats, about one in nine distances between the minima, and one in seven Huang–Rhys factors, moved by 10% or more. Searching 26 crossings in all coordinates changed their barriers by about 20% of their mean, and lowered 5 by over 0.1 eV. In a small cell, VASP's HSE06 repeated 172 sums of the two relaxation energies to 0.3% of their mean in the wider gaps, and to 0.5% in the narrower. In one more it ended in another electronic state, and was 55% higher. A barrier that rests on an extended curve is rough. Searching 61 defects again, with three times the random moves, found a lower state at 7 of their 183 stable charges (4%).", "definitions": "Q is the mass-weighted distance along the straight line from the higher charge's minimum (x = 0) to the lower's (x = 1). A charge's relaxation energy is its energy at the other's structure above its own minimum. Its phonon energy is from the cell's curvature along Q about that minimum, and its Huang–Rhys factor counts the phonons in its relaxation. A barrier on the curves is the least classical energy at which the two states meet, with the carrier at its band's edge. Tunnelling or a crossing off the line can make a real activation energy far lower, and a repulsive centre's field adds to it. Marcus's is (released − λ)²/4λ, for the mean relaxation energy λ, where the two are within twofold. A capture is inverted if it releases more than the final charge's relaxation energy. Light's energies are vertical ones, between the level and that band's edge. They're given where they lie in the gap and both charges keep the carrier on the defect, and don't show that it glows. A width is at half height, for a Gaussian. It takes one vibration along the line for all those in the cell, and so is narrower than they would give wherever soft and stiff ones both take part. A cross-section is for direct capture by many phonons alone, into one final structure, and is the coefficient over √(3kT/m), with the density-of-states mass. It leaves out capture through excited or hydrogen-like states, other vibrations, Auger capture and light, so a real one can be far larger. The carrier is taken to be in its band, though many oxides trap holes by themselves. A host's atom between the sites, with an empty site beside it, has sometimes just swung aside by about 1 Å, with its bonds whole. A small v is a vacancy.", "notes_with_values_in_HSE06_unless_they_name_another_method": ["Some of these results are doubtful; see the notes after them."], "band_gap_eV": {"HSE06": 3.21, "DD-r²SCAN": 3.69, "HISS": 4.06, "r²SCAN": 2.36}, "level_above_valence_band_eV": {"HSE06": 1.29, "DD-r²SCAN": 1.52, "HISS": 1.67, "r²SCAN": 0.76}, "distance_between_the_minima_u½Å": {"HSE06": 2.25, "DD-r²SCAN": 2.32, "HISS": 2.34, "r²SCAN": 2.25}, "longest_move_of_an_atom_Å": {"HSE06": 0.3, "DD-r²SCAN": 0.3, "HISS": 0.31, "r²SCAN": 0.26}, "part_of_each_relaxation_energy_from_ions_beyond_the_cell_eV": 0.14, "states": [{"charge": 1, "net_spin_μB": 1, "structure_in_HSE06": "One Ge lies on a 4-fold site of Ga, with 4 N at 1.88 to 1.90 Å and 1 H at 2.10 Å. One H lies between the sites, with 2 Ga at 2.03 Å, 1 Ge at 2.10 Å and 6 N at 2.10 to 2.44 Å. Those two atoms are 2.10 Å apart.", "relaxation_energy_eV": {"HSE06": 1.0, "DD-r²SCAN": 1.05, "HISS": 1.18, "r²SCAN": 0.85}, "phonon_energy_meV": {"HSE06": 38, "DD-r²SCAN": 38, "HISS": 40, "r²SCAN": 35}, "Huang_Rhys_factor": {"HSE06": 24.0, "DD-r²SCAN": 25.0, "HISS": 27.0, "r²SCAN": 22.0}}, {"charge": 0, "net_spin_μB": 0, "structure_in_HSE06": "One Ge lies on a 4-fold site of Ga, with 1 H at 1.67 Å and 4 N at 1.91 to 2.01 Å. One H lies between the sites, with 1 Ge at 1.67 Å, 2 Ga at 1.93 to 1.94 Å and 5 N at 2.24 to 2.32 Å. Those two atoms are 1.67 Å apart.", "relaxation_energy_eV": {"HSE06": 1.24, "DD-r²SCAN": 1.32, "HISS": 1.41, "r²SCAN": 1.13}, "phonon_energy_meV": {"HSE06": 50, "DD-r²SCAN": 50, "HISS": 52, "r²SCAN": 48}, "Huang_Rhys_factor": {"HSE06": 24.0, "DD-r²SCAN": 25.0, "HISS": 26.0, "r²SCAN": 22.0}}], "electron_capture": {"reaction": "Ge_Ga–H_i(+1) + e⁻ → Ge_Ga–H_i(0)", "centre": "attractive", "energy_released_eV": {"HSE06": 1.92, "DD-r²SCAN": 2.17, "HISS": 2.39, "r²SCAN": 1.61}, "barrier_on_the_curves_eV": {"r²SCAN": 0.06}, "Marcus's_barrier_eV": {"HSE06": 0.14, "DD-r²SCAN": 0.2, "HISS": 0.23, "r²SCAN": 0.09}, "emitted_light_eV": {"HSE06": 0.68, "DD-r²SCAN": 0.85, "HISS": 0.97, "r²SCAN": 0.47}, "its_width_at_0_K_eV": {"DD-r²SCAN": 0.55, "HISS": 0.58}, "absorbed_light_that_frees_the_carrier_eV": {"HSE06": 2.92, "DD-r²SCAN": 3.21, "HISS": 3.56}, "direct_multiphonon_cross_section_at_300_K_cm²": {"HSE06": 3.2e-14, "DD-r²SCAN": 8.3e-15, "HISS": 3.2e-15, "r²SCAN": 1.2e-13}, "its_range_among_the_hybrids_in_decades": 1.0, "in_HSE06": {"coupling_eV_per_u½Å": 0.11, "coupling_taken_at": "Ge_Ga–H_i(0)", "Sommerfeld_factor_at_300_K": 7.4, "coefficient_at_300_K_cm³_per_s": 8.4e-07, "cross_section_cm²": {"150 K": 3.2e-14, "450 K": 3.8e-14}, "its_activation_energy_near_300_K_eV": 0.01}}, "hole_capture": {"reaction": "Ge_Ga–H_i(0) + h⁺ → Ge_Ga–H_i(+1)", "centre": "neutral", "energy_released_eV": {"HSE06": 1.29, "DD-r²SCAN": 1.52, "HISS": 1.67, "r²SCAN": 0.76}, "barrier_on_the_curves_eV": {"HSE06": 0.04, "HISS": 0.09, "r²SCAN": 0.0}, "Marcus's_barrier_eV": {"HSE06": 0.01, "DD-r²SCAN": 0.02, "HISS": 0.03, "r²SCAN": 0.01}, "emitted_light_eV": {"HSE06": 0.29, "DD-r²SCAN": 0.48, "HISS": 0.5}, "absorbed_light_that_frees_the_carrier_eV": {"HSE06": 2.54, "DD-r²SCAN": 2.84, "HISS": 3.09, "r²SCAN": 1.89}, "direct_multiphonon_cross_section_at_300_K_cm²": {"HSE06": 6.1e-17, "DD-r²SCAN": 1.7e-17, "HISS": 1.9e-17, "r²SCAN": 1.2e-16}, "its_range_among_the_hybrids_in_decades": 0.6, "in_HSE06": {"coupling_eV_per_u½Å": 0.0029, "coupling_taken_at": "Ge_Ga–H_i(+1)", "Sommerfeld_factor_at_300_K": 1.0, "coefficient_at_300_K_cm³_per_s": 6.1e-10, "cross_section_cm²": {"150 K": 7.8e-17, "450 K": 5.4e-17}, "its_activation_energy_near_300_K_eV": -0.01}}, "agreement_between_methods": {"the_level_lies": {"in the gap's lower half": "HSE06, DD-r²SCAN, HISS and r²SCAN"}, "the_lower_barrier_on_the_curves_is": {"the hole's": "HSE06, DD-r²SCAN, HISS and r²SCAN"}, "the_electron's_capture_is": {"inverted": "HSE06, DD-r²SCAN, HISS and r²SCAN"}, "the_hole's_capture_is": {"inverted": "HSE06, DD-r²SCAN and HISS", "not inverted": "r²SCAN"}, "range_of_λ_among_the_hybrids_as_percent_of_its_mean": 14}, "atoms_in_HSE06": {"orbital_that_takes_the_carrier": "By Löwdin's projections at x = 0.5 and one k-point, which can make like atoms differ, it has 40% on H1 (mostly s), 6% on N1 (mostly p), 6% on N2 (mostly p), 6% on N4 (mostly p), 5% on N7 (mostly p) and 5% on N5 (mostly p), and 3% on the half of the atoms that is furthest from the defect.", "bonds_and_near_distances_that_change_most_Å_from_+1_to_0": ["Ge1–H1 2.101 → 1.667", "N3–Ge1 1.886 → 2.009", "N4–Ga9 1.980 → 1.928", "N1–Ga8 1.982 → 1.938", "Ga6–N1 1.990 → 1.946", "Ga7–N2 1.981 → 1.938"], "columns": "atom | place at x = 0, in Å from the defect's middle | move to x = 1, in Å | moments at x = 0 and 1, in μB | Bader charges likewise", "nearest_atoms": ["Ge1 | 0.00 0.94 -0.47 | 0.00 -0.19 0.07 | 0.05 0.00 | 2.10 2.08", "H1 | 0.00 -0.94 0.47 | 0.00 0.14 -0.26 | 0.35 0.00 | -0.11 -0.56", "N1 | -1.55 0.08 -1.11 | -0.08 0.02 -0.06 | 0.04 0.00 | -1.66 -1.67", "N2 | 1.55 0.09 -1.11 | 0.08 0.02 -0.06 | 0.04 0.00 | -1.66 -1.67", "N3 | 0.00 2.72 -1.08 | 0.00 -0.07 0.03 | 0.00 0.00 | -1.67 -1.66", "N4 | 0.00 0.98 1.43 | 0.00 0.05 0.07 | 0.06 0.00 | -1.66 -1.66", "Ga1 | -1.58 -1.81 -0.47 | 0.04 0.04 0.02 | 0.05 0.00 | 1.69 1.70", "Ga2 | 1.58 -1.81 -0.47 | -0.04 0.04 0.02 | 0.05 0.00 | 1.69 1.70", "N5 | 1.60 -1.81 1.50 | 0.02 0.00 0.02 | 0.07 0.00 | -1.66 -1.67", "N6 | -1.60 -1.81 1.50 | -0.02 0.00 0.02 | 0.07 0.00 | -1.66 -1.67", "N7 | 0.00 -2.74 -1.13 | 0.00 -0.02 -0.02 | 0.05 0.00 | -1.67 -1.68", "Ga3 | 0.00 -2.73 2.14 | 0.00 0.02 -0.02 | 0.01 0.00 | 1.69 1.69", "Ga4 | 1.61 0.04 2.13 | -0.02 0.00 0.00 | 0.01 0.00 | 1.69 1.69", "Ga5 | -1.61 0.04 2.13 | 0.02 0.00 0.00 | 0.01 0.00 | 1.69 1.69", "Ga6 | -1.59 0.04 -3.10 | -0.01 0.01 -0.01 | 0.00 0.00 | 1.69 1.70", "Ga7 | 3.20 0.98 -0.46 | 0.01 0.01 -0.01 | 0.00 0.00 | 1.69 1.69", "Ga8 | -3.20 0.98 -0.46 | -0.01 0.01 -0.01 | 0.00 0.00 | 1.69 1.69", "Ga9 | 0.00 2.84 2.13 | 0.00 0.01 0.01 | 0.01 0.00 | 1.69 1.69"]}, "curves_in_HSE06": {"columns": "x | Q in u½Å | the cell's energy in eV above its own minimum, of Ge_Ga–H_i(+1) | of Ge_Ga–H_i(0). Brackets mark a point that the curve leaves out, as one charge's electrons are changing their state there or before it, and a dash one that wasn't obtained.", "points": ["-1.68 | -3.79 | 2.599 | (5.301)", "-1.24 | -2.80 | 1.404 | (4.053)", "-0.82 | -1.85 | 0.606 | 2.959", "-0.41 | -0.91 | 0.144 | 1.955", "0.00 | 0.00 | 0.000 | 1.101", "0.25 | 0.56 | 0.054 | 0.663", "0.50 | 1.13 | 0.214 | 0.318", "0.75 | 1.69 | 0.480 | 0.086", "1.00 | 2.25 | 0.859 | 0.000", "1.33 | 2.99 | 1.554 | 0.181", "1.58 | 3.56 | (2.129) | 0.639", "1.83 | 4.11 | – | 1.443", "2.06 | 4.64 | – | 2.650"]}, "host_crystal": {"primitive_cell_Å": ["3.1839 0.0000 0.0000", "-1.5920 2.7574 0.0000", "0.0000 0.0000 5.1846"], "supercell_matrix": [[3, -1, 1], [-2, -3, 2], [1, -2, -2]], "nearest_image_Å": 12.6, "means_over_directions_in_r²SCAN": {"optical_permittivity": 5.43, "static_permittivity": 9.95, "mean_longitudinal_optical_phonon_meV": 91}, "masses_of_one_band_and_valley_in_HSE06": {"electron": {"density_of_states": 0.2, "harmonic_mean": 0.2}, "hole": {"density_of_states": 1.4, "harmonic_mean": 0.51}}}, "notes_on_the_results": {"notes_with_values_in_HSE06_unless_they_name_another_method": ["This Ge_Ga–H_i(+1) lies 0.28 eV above the lowest that was found at that charge, and so is metastable. The level between the two charges' lowest states is at 1.57 eV from the valence band's edge.", "Ge_Ga–H_i(+1) is never the lowest charge (a negative U), by at least 0.69 eV: +2 and 0 are equal at 2.26 eV from the valence band's edge.", "In the search for starts this pair at +1 lay above its separated parts at every Fermi level, so there it isn't bound, and would last only while they can't move."]}, "run_times": ["HSE06 relaxation and search for lower electronic states in our DFT code, 4 runs (157 atoms): 18 to 24 s each on one H200.", "HSE06 in our DFT code: both charges' relaxations, the points of both curves, and the searches for lower electronic states (157 atoms): 157 s on one H200.", "HSE06 relaxation of the perfect supercell, and band edges in the primitive cell, in our DFT code (156 atoms): 19 s on one H200.", "HSE06 electron–phonon couplings with the band edges in our DFT code (157 atoms): 100 s on one H200.", "DD-r²SCAN in our DFT code: both charges' relaxations, the points of both curves, and the searches for lower electronic states (157 atoms): 172 s on one H200.", "DD-r²SCAN relaxation of the perfect supercell, and band edges in the primitive cell, in our DFT code (156 atoms): 17 s on one H200.", "HISS in our DFT code: both charges' relaxations, the points of both curves, and the searches for lower electronic states (157 atoms): 186 s on one H200.", "HISS relaxation of the perfect supercell, and band edges in the primitive cell, in our DFT code (156 atoms): 28 s on one H200.", "r²SCAN in our DFT code: both charges' relaxations, the points of both curves, and the searches for lower electronic states (157 atoms): 1,034 s on 32 vCPUs (Intel Xeon).", "r²SCAN relaxation of the perfect supercell, and band edges in the primitive cell, in our DFT code (156 atoms): 12 s on one H200."]}